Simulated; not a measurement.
{"formula": "TaVS", "space_group": "P2_1/c", "property": "Bader charges", "method": {"name": "r²SCAN, with Bader's analysis of the density", "program": "our DFT code", "known_error": "In our tests on over 100 crystals, our DFT code's and VASP's mean charges of an element differed by 0.01 e in the median, and by about 0.3 e at most, in perchlorates, where our DFT code's match a calculation with all the electrons."}, "notes": ["A Bader charge is not an oxidation state: in a salt it's usually smaller, and in an alloy it also counts how the atoms share the space.", "Our own script averages the atoms' charges, and gives any maximum of the density on a bond between two like atoms of a non-metal or metalloid to those atoms.", "Electrons between the atoms, as in an electride, count as an atom's unless the density has a maximum there.", "The values leave out spin–orbit coupling."], "structure": {"cell": {"a": 5.647, "b": 5.11, "c": 6.343, "beta": 106.38}, "sites": [["Ta", "4e", 0.0396, 0.2467, 0.3866], ["V", "4e", 0.3843, 0.7496, 0.471], ["S", "4e", 0.3444, 0.0784, 0.2113]], "relaxed_in": "r²SCAN", "starting_structure": "a calculated one from the Alexandria database"}, "values": {"mean_charges_e": {"Ta": 0.64, "V": 0.88, "S": -1.51}, "mean_basin_volumes_Å3": {"Ta": 16.8, "V": 10.6, "S": 16.4}}, "ground_state": {"method": "r²SCAN", "program": "our DFT code", "energy_above_hull_meV_per_atom": 208, "magnetic_order": "none"}, "run_times": {"this_property": ["Our DFT code, r²SCAN single point with Bader charges (12 atoms, 504 k-points): 22 s on 16 vCPUs (AMD EPYC)."]}}